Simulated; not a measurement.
{"formula": "Cu3Au4Al", "space_group": "I4/mmm", "property": "relaxed structure and formation energy", "method": {"name": "r²SCAN", "program": "our DFT code", "known_error": "On alloys and other crystals with few anions or none in our tests, it missed measured formation enthalpies by 0.05 eV per atom and volumes by 1.5% on average. Its competing phases and elements may have used any of our builds. Put on one zero, their energies agreed within 0.13 meV per atom in nine of ten, but about one magnetic run in fifty ended in another state."}, "notes": ["A learned potential took the relaxation's first steps, and DFT finished it. No distortion of lower symmetry was looked for, except any that an order of spins or orbitals brings, so the crystal may be unstable against one.", "The values with spin–orbit coupling rest on a further run, with no atom moved. All the others leave it out. In our tests on six compounds, our DFT code and VASP differed by 0.01 eV per atom on average in the coupling's effect on the formation energy.", "The hull is built from a list of measured and predicted phases of these elements, in the same method. Most of those were relaxed by a learned potential and then loosely by DFT, which in a few left the potential's cell as it was.", "In our tests the cohesive energies of 22 transition metals missed by 0.4 eV per atom on average, and a compound carries its elements' errors in proportion.", "The states at the Fermi level are averaged over about 0.1 eV.", "A label such as Cu1 counts that element's sites, in the structure's order.", "The formation energy is relative to fcc Cu, fcc Au and fcc Al.", "Our list of phases has no other structure of this formula, so none was compared."], "structure": {"cell": {"a": 4.245, "c": 13.149}, "sites": [["Cu", "2a", 0, 0, 0], ["Cu", "4e", 0, 0, 0.2491], ["Au", "8g", 0, 0.5, 0.1249], ["Al", "2b", 0, 0, 0.5]], "relaxed_in": "r²SCAN", "before_relaxation": {"source": "a calculated one from the Alexandria database", "space_group": "I4/mmm", "cell": {"a": 4.2, "c": 13.953}, "sites": [["Cu", "2a", 0, 0, 0], ["Cu", "4e", 0, 0, 0.2489], ["Au", "8g", 0, 0.5, 0.1244], ["Al", "2b", 0, 0, 0.5]]}}, "values": {"formation_energy_eV_per_atom": -0.161, "energy_above_hull_meV_per_atom": 0, "cohesive_energy_eV_per_atom": 3.78, "band_gap_eV": 0.0, "states_at_fermi_level_per_eV_per_atom": 0.28, "unenhanced_sommerfeld_coefficient_mJ_per_K2_per_mol_of_atoms": 0.66, "density_g_per_cm3": 14.09, "volume_Å3_per_atom": 14.81, "magnetic_order": "none", "formation_energy_with_spin_orbit_eV_per_atom": -0.173, "band_gap_with_spin_orbit_eV": 0.0, "states_at_fermi_level_with_spin_orbit_per_eV_per_atom": 0.29, "dimensions_of_bonding": 3, "is_polar": false, "nearest_neighbours_Å": {"Au–Al": 2.68, "Cu–Au": 2.68}, "neighbours": {"Cu1": "8 Au at 2.68 Å and 4 Al at 3.00 Å", "Cu2": "8 Au (4 at 2.68 and 4 at 2.69 Å) and 4 Cu at 3.00 Å", "Au": "6 Cu (4 at 2.68 and 2 at 2.69 Å), 2 Al at 2.68 Å and 4 Au at 3.00 Å", "Al": "8 Au at 2.68 Å and 4 Cu at 3.00 Å"}, "lowest_mixture_of_other_formulas": [{"formula": "Cu5Au6Al", "space_group": "P2/m", "share_of_atoms": 0.786, "formation_energy_eV_per_atom": -0.126, "structure_is_from": "Alexandria"}, {"formula": "CuAu4Al2", "space_group": "R-3m", "share_of_atoms": 0.167, "formation_energy_eV_per_atom": -0.293, "structure_is_from": "Alexandria"}, {"formula": "Cu2AuAl", "space_group": "Pmmn", "share_of_atoms": 0.048, "formation_energy_eV_per_atom": -0.245, "structure_is_by_analogy": true}], "energy_above_that_mixture_meV_per_atom": -1}, "notes_on_the_results": {"notes": ["No lower state came from starting with parallel spins."]}, "run_times": {"relaxation_and_ground_state": ["The learned potential PET-MAD, first guess at the structure, which DFT may not use (8 atoms): 14 s on 4 vCPUs (AMD EPYC).", "Our DFT code, r²SCAN single point, 5 runs (8 atoms): from 6 s (72 k-points, spin-polarised) to 15 s (800 k-points) on 4 vCPUs (AMD EPYC), summing to 50 s.", "Our DFT code, r²SCAN relaxation (8 atoms, 400 k-points, 6 steps): 18 s on 4 vCPUs (AMD EPYC).", "Our DFT code, r²SCAN relaxation (8 atoms, 800 k-points, 9 steps): 17 s on 16 vCPUs (AMD EPYC).", "Our DFT code, r²SCAN single point with band energies (8 atoms, 400 k-points, bands at 172 k-points): 23 s on 4 vCPUs (AMD EPYC).", "Our DFT code, r²SCAN single point with density of states (8 atoms, 147 k-points, 1,176-point k-mesh for the density of states): 16 s on 4 vCPUs (AMD EPYC).", "Our DFT code, r²SCAN+SOC single point with density of states (8 atoms, 147 k-points, 1,176-point k-mesh for the density of states): 15 s on 16 vCPUs (AMD EPYC).", "Together these used 17 vCPU-minutes."]}}